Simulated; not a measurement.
{"formula": "Sr2PtIn", "space_group": "Amm2", "property": "relaxed structure and formation energy", "method": {"name": "r²SCAN", "program": "our DFT code", "known_error": "On alloys and other crystals with few anions or none in our tests, it missed measured formation enthalpies by 0.05 eV per atom and volumes by 1.5% on average. Its competing phases and elements may have used any of our builds. Put on one zero, their energies agreed within 0.13 meV per atom in nine of ten, but about one magnetic run in fifty ended in another state."}, "notes": ["A learned potential took the relaxation's first steps, and DFT finished it. No distortion of lower symmetry was looked for, except any that an order of spins or orbitals brings, so the crystal may be unstable against one.", "The values with spin–orbit coupling rest on a further run, with no atom moved. All the others leave it out. In our tests on six compounds, our DFT code and VASP differed by 0.01 eV per atom on average in the coupling's effect on the formation energy.", "The hull is built from a list of measured and predicted phases of these elements, in the same method. Most of those were relaxed by a learned potential and then loosely by DFT, which in a few left the potential's cell as it was.", "In our tests the cohesive energies of 22 transition metals missed by 0.4 eV per atom on average, and a compound carries its elements' errors in proportion.", "The states at the Fermi level are averaged over about 0.1 eV.", "A label such as Sr1 counts that element's sites, in the structure's order.", "The formation energy is relative to fcc Sr (ferromagnetic in r²SCAN, unlike the real metal; the moments lower that metal by about 8 meV per Sr atom), fcc Pt and tetragonal In.", "Our list of phases has no other structure of this formula, so none was compared."], "structure": {"cell": {"a": 4.605, "b": 4.681, "c": 11.622}, "sites": [["Sr", "2a", 0, 0, 0], ["Sr", "2b", 0.5, 0, 0.2891], ["Pt", "2a", 0, 0, 0.7113], ["In", "2b", 0.5, 0, 0.5886]], "relaxed_in": "r²SCAN", "before_relaxation": {"source": "a calculated one from the Alexandria database", "space_group": "Amm2", "cell": {"a": 4.679, "b": 4.581, "c": 11.779}, "sites": [["Sr", "2a", 0, 0, 0], ["Sr", "2b", 0.5, 0, 0.289], ["Pt", "2a", 0, 0, 0.7094], ["In", "2b", 0.5, 0, 0.5859]]}}, "values": {"formation_energy_eV_per_atom": -0.683, "energy_above_hull_meV_per_atom": 77, "cohesive_energy_eV_per_atom": 3.6, "band_gap_eV": 0.0, "states_at_fermi_level_per_eV_per_atom": 0.63, "unenhanced_sommerfeld_coefficient_mJ_per_K2_per_mol_of_atoms": 1.49, "density_g_per_cm3": 6.43, "volume_Å3_per_atom": 31.31, "magnetic_order": "none", "formation_energy_with_spin_orbit_eV_per_atom": -0.661, "band_gap_with_spin_orbit_eV": 0.0, "states_at_fermi_level_with_spin_orbit_per_eV_per_atom": 0.64, "dimensions_of_bonding": 3, "is_polar": true, "nearest_neighbours_Å": {"Pt–In": 2.71, "Sr–In": 3.3, "Sr–Pt": 3.35}, "neighbours": {"Sr1": "3 Pt (1 at 3.35 and 2 at 3.39 Å), 4 In at 3.44 Å and 6 Sr (2 at 4.07 and 4 at 4.10 Å)", "Sr2": "3 In (2 at 3.30 and 1 at 3.48 Å), 4 Pt at 3.41 Å and 6 Sr (2 at 4.07 and 4 at 4.10 Å)", "Pt": "2 In at 2.71 Å (116° apart) and 7 Sr (1 at 3.35, 2 at 3.39 and 4 at 3.41 Å)", "In": "2 Pt at 2.71 Å (116° apart) and 7 Sr (2 at 3.30, 4 at 3.44 and 1 at 3.48 Å)"}, "lowest_mixture_of_other_formulas": [{"formula": "Sr2Pt2In", "space_group": "C2/c", "share_of_atoms": 0.417, "formation_energy_eV_per_atom": -0.92, "structure_is_from": "the Materials Project"}, {"formula": "Sr5Pt2In", "space_group": "I4/mcm", "share_of_atoms": 0.333, "formation_energy_eV_per_atom": -0.709, "structure_is_by_analogy": true}, {"formula": "SrIn", "space_group": "Fdd2", "share_of_atoms": 0.25, "formation_energy_eV_per_atom": -0.564, "structure_is_from": "the Materials Project"}], "energy_above_that_mixture_meV_per_atom": 77}, "notes_on_the_results": {"notes": ["No lower state came from starting with parallel or opposed spins."]}, "run_times": {"relaxation_and_ground_state": ["The learned potential PET-MAD, first guess at the structure, which DFT may not use (4 atoms): 10 s on 4 vCPUs (Intel Xeon).", "Our DFT code, r²SCAN single point, 8 runs: from 7 s (4 atoms, 256 k-points, light settings) to 43 s (8 atoms, 128 k-points, spin-polarised, light settings) on 4 vCPUs (AMD EPYC), summing to 2.4 min.", "Our DFT code, r²SCAN single point (8 atoms, 128 k-points, spin-polarised, light settings): 14 s on 16 vCPUs (AMD EPYC).", "Our DFT code, r²SCAN relaxation (4 atoms, 288 k-points, 5 steps): 17 s on 4 vCPUs (AMD EPYC).", "Our DFT code, r²SCAN relaxation (4 atoms, 1,600 k-points, 5 steps): 16 s on 16 vCPUs (AMD EPYC).", "Our DFT code, r²SCAN single point with band energies (4 atoms, 420 k-points, bands at 268 k-points): 17 s on 4 vCPUs (AMD EPYC).", "Our DFT code, r²SCAN single point with density of states (4 atoms, 1,296 k-points): 43 s on 4 vCPUs (AMD EPYC).", "Our DFT code, r²SCAN+SOC single point with density of states (4 atoms, 1,296 k-points): 32 s on 16 vCPUs (AMD EPYC).", "Together these used 32 vCPU-minutes."]}}